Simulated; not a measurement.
{"formula": "Mg2PtZn6", "space_group": "P-3m1", "property": "optical response and colour of a metal", "method": {"name": "r²SCAN", "program": "dft", "known_error": "In our tests on 21 metals, its reflectance near 633 nm missed the measured one by 4 percentage points in the median, but by 19 to 28 in copper, TiN and AuAl₂, and in an earlier test by 38 in VN."}, "notes": ["The spectrum is that of independent particles, without local fields or spin–orbit coupling. The free electrons' damping isn't calculated, but taken as 0.1 eV. The transitions between bands are smeared by 0.1 eV, and their lifetimes, which would smooth peaks and dips, are left out.", "A reflectance is a flat surface's at normal incidence, and the colour is that of its mirror reflection in daylight. They and ε are means over polarisations. The film is free-standing and has that mean ε, and the sunlight is AM1.5G. The sphere is far smaller than the wavelength, and a value for a range is a mean over photon energy.", "The lowest plasmon is taken as the first energy at which ε₁ rises through zero with an ε₂ under 2, or under 5 if that zero is sharp. The strongest peak of energy loss can lie far higher. Over 8 eV ε₁ often grazes zero, so the plasmon can be many eV wide, and another zero could have counted. Its energy hasn't been tested against measurement."], "structure": {"cell": {"a": 5.108, "c": 6.419}, "sites": [["Mg", "2d", "1/3", "2/3", 0.0784], ["Pt", "1a", 0, 0, 0], ["Zn", "6i", 0.1703, 0.8297, 0.6692]], "relaxed_in": "r²SCAN", "starting_structure": "a calculated one from the Alexandria database"}, "values": {"unscreened_plasma_energy_of_free_electrons_eV": 6.0, "least_unscreened_plasma_energy_over_polarisations_eV": 5.67, "polarisation_of_plasmon_and_onset": "along c", "lowest_plasmon_eV": 12.57, "interband_onset_eV": null, "reflectance_percent": {"450 nm": 69, "550 nm": 70, "633 nm": 75, "650 nm": 76}, "permittivity_at_633_nm": {"ε1": -18, "ε2": 17}, "interband_ε2": {"0.5 eV": 141, "0.75 eV": 88, "1 eV": 58, "1.25 eV": 38, "1.5 eV": 25, "2 eV": 16, "3 eV": 9.9, "5 eV": 3.8}, "plasmonic_quality_−ε1/ε2_at_633_nm": 1.1, "colour_CIELAB": {"L*": 87, "a*": 3, "b*": 2, "C*": 4}, "sunlight_absorbed_by_an_opaque_piece_percent": 23, "daylight_through_a_10_nm_film_percent": 24, "width_of_hyperbolic_range_eV": 0.0, "absorption_of_a_small_sphere_in_water_um2_per_um3": {"400 to 700 nm": 14, "700 to 1350 nm": 2.4}, "mean_interband_ε2_from_800_to_2500_nm": 65}, "ground_state": {"method": "r²SCAN", "program": "dft", "energy_above_hull_meV_per_atom": 77, "magnetic_order": "none"}, "notes_on_the_results": {"notes": ["The free electrons' plasma energy is 6.00 eV (5.7 across c and 6.6 along c). The plasmon is given for light polarised along c, where the crystal conducts best. With the transitions between bands, the lowest plasmon lies at 12.57 eV, where that polarisation's ε₁ rises through zero and ε₂, with the free electrons' part, is 0.89.", "For light polarised along c, the ε₂ of the transitions between bands is already over 1 at 0.3 eV, the lowest energy that is looked at, so no onset is given. A clear window, in which it stays under 1 just above the plasmon, is looked for only where the plasmon lies under 5 eV.", "At 633 nm, depending on the polarisation, it reflects 72% across c and 81% along c, a contrast of 9 points.", "The absorption of a small sphere of it in water has no strong, clear peak between 0.5 and 5 eV, but rises to 132 μm² per μm³ by 5 eV. The sphere's plasmon needs ε₁ near −3.5 and a small ε₂."]}, "run_times": {"this_property": ["r²SCAN single point with independent-particle optics (9 atoms, 525 k-points, 105 bands, k·p interpolation between the k-points): 1.7 min on 4 vCPUs (Intel Xeon)."]}}